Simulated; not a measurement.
{"formula": "V4GaSn", "space_group": "P4/mmm", "property": "magnetocrystalline anisotropy and orbital moments", "method": {"name": "r²SCAN with spin–orbit coupling, in the projected form, by second variation, summed by tetrahedra", "program": "dft", "known_error": "On 20 ferromagnetic metals in our tests, given their measured structures and orders, it had the measured easy direction for 16 and the anisotropy constant within a factor of two for 10, but another order can reverse its sign. r²SCAN has no unique form for spins that can tilt. On 60 random magnets with small cells, in the DFT code but with smearing, older PAW data and coarser k-meshes, the spin–orbit part in its multicollinear form, which we trust less, differed from the projected form's by a median of 21%, and had the other sign for 6. In the projected form, second variation came within 10% of self-consistent runs for 56 of the 58 of those that had both."}, "notes": ["In the calculated order, spins are opposed in all of the V1–V2 pairs at 2.62 Å and in all of the V2–V2 pairs at 2.87 Å. An element's sites are numbered as they come in the structure. The real crystal's pattern can be another.", "The anisotropy is for 0 K, and includes the dipolar energy. We haven't tested the orbital moments against measurements.", "The remaining notes are on the crystal's structure and ground state.", "r²SCAN can give a metal moments that are too large, or that the real one lacks, and can choose the wrong order.", "r²SCAN's large moments on V made several metals' volumes over 5% too large in our tests."], "values": {"anisotropy_constant_MJ_per_m3": -0.26, "anisotropy_energy_meV_per_magnetic_atom": -0.037, "easy_plane_at_right_angles_to": "c", "direction_is_clear_of_the_k_point_error": true, "orbital_moments_μB": {"spins along c": {"V1": -0.019, "V2": -0.019}, "spins along a": {"V1": -0.022, "V2": -0.025}}}, "structure": {"cell": {"a": 3.249, "c": 8.65}, "sites": [["V", "2g", 0, 0, 0.3108], ["V", "2h", 0.5, 0.5, 0.1662], ["Ga", "1a", 0, 0, 0], ["Sn", "1d", 0.5, 0.5, 0.5]], "relaxed_in": "r²SCAN", "starting_structure": "a calculated one from the Open Quantum Materials Database"}, "ground_state": {"method": "r²SCAN", "program": "dft", "energy_above_hull_meV_per_atom": 34, "magnetic_order": "antiferromagnetic"}, "notes_on_the_results": {"notes": ["Spin–orbit coupling is added to the collinear state by second variation. In r²SCAN the spin moments within atomic spheres are V1 ±1.58, V2 ±1.33 μB.", "The spins lie in the plane at right angles to c. Along c they cost 0.0368 meV per magnetic atom more, so K = −0.258 MJ/m³, to within about 0.044 from the k-points and how they are summed.", "In meV per magnetic atom, the energy along a less that along c is made of −0.0298 from spin–orbit coupling in second variation with smearing, +0.0021 from removing the smearing and −0.0091 from the dipolar fields between the atoms (without a sample's shape). Half the change in each element's spin–orbit energy is V −0.0137, Ga +0.0034, Sn −0.0195. That splits what two elements cause together equally between them, and would add up to the first part if second order were exact.", "Orbital moments are means over a site's atoms, projected on orthogonalised (Löwdin) atomic orbitals, in second variation, and positive where parallel to the atom's spin.", "The dipolar part is summed over the spin density of the run without spin–orbit coupling. It leaves out each atom's field on itself, taking an atom to be all the points that lie nearest to it. With touching spheres as the atoms, it would be −0.0085 meV per magnetic atom, in place of −0.0091.", "In its projected form, r²SCAN sees the spin density only along the direction that is being tested, so a tilt of the spins away from that direction has no exchange field.", "The finest k-mesh has 3,456 points. The directions' energies are summed on it by tetrahedra, which have no smearing but converge more slowly with the k-mesh. The density, the spin and orbital moments and the elements' shares have a Gaussian smearing of 0.1 eV. The PAW data and the cutoff, of 429 eV, are the defaults of the DFT code."]}, "run_times": {"this_property": ["r²SCAN single point (6 atoms, 432 k-points, spin-polarised): 18 s on 4 vCPUs (Intel Xeon).", "NumPy and SciPy, dipolar sum over the spin density: 3 s on 4 vCPUs (Intel Xeon).", "r²SCAN single point with force-theorem magnetic anisotropy, continued from the converged state (6 atoms, 432 k-points, 3,456-point k-mesh for the non-self-consistent bands, spin-polarised): 2.3 min on 4 vCPUs (Intel Xeon).", "Together these used 11 vCPU-minutes."]}}